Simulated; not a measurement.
{"formula": "MgNiPt4Ga2", "space_group": "P4/mmm", "property": "Bader charges", "method": {"name": "r²SCAN, with Bader's analysis of the density", "program": "our DFT code", "known_error": "In our tests on over 100 crystals, our DFT code's and VASP's mean charges of an element differed by 0.01 e in the median, and by about 0.3 e at most, in perchlorates, where our DFT code's match a calculation with all the electrons."}, "notes": ["Sites are numbered by element in the order of the structure's list, and are given only where an element's atoms differ by 0.05 e or more.", "A Bader charge is not an oxidation state: in a salt it's usually smaller, and in an alloy it also counts how the atoms share the space.", "Our own script averages the atoms' charges, and gives any maximum of the density on a bond between two like atoms of a non-metal or metalloid to those atoms.", "Electrons between the atoms, as in an electride, count as an atom's unless the density has a maximum there.", "The values leave out spin–orbit coupling."], "caution": "The crystal's structure or ground state is in some doubt; see the notes after the results.", "values": {"mean_charges_e": {"Mg": 1.64, "Ni": 0.29, "Pt": -0.87, "Ga": 0.77}, "charges_of_unlike_sites_e": {"Ga1": 0.92, "Ga2": 0.61}, "mean_basin_volumes_Å3": {"Mg": 4.8, "Ni": 10.4, "Pt": 19.1, "Ga": 11.1}}, "structure": {"cell": {"a": 4.015, "c": 7.065}, "sites": [["Mg", "1a", 0, 0, 0], ["Ni", "1d", 0.5, 0.5, 0.5], ["Pt", "4i", 0, 0.5, 0.2562], ["Ga", "1b", 0, 0, 0.5], ["Ga", "1c", 0.5, 0.5, 0]], "relaxed_in": "r²SCAN", "starting_structure": "a calculated one from the Open Quantum Materials Database"}, "ground_state": {"method": "r²SCAN", "program": "our DFT code", "energy_above_hull_meV_per_atom": 17, "magnetic_order": "antiferromagnetic", "kind_of_order_is_decided_in_this_method": false}, "notes_on_the_results": {"notes": ["The remaining notes are on the crystal's structure and ground state.", "The magnetic order is undecided, since the lowest states are too close to rank with confidence. Only some starts reach its moments, and DFT often gives such a metal moments that the real one lacks, so this one's may not be real."]}, "run_times": {"this_property": ["Our DFT code, r²SCAN single point with Bader charges (16 atoms, 360 k-points, spin-polarised): 53 s on 16 vCPUs (AMD EPYC)."]}}